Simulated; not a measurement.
{"formula": "CsMnI3", "space_group": "P6_3/mmc", "property": "refractive index and optical absorption", "method": {"name": "r²SCAN+U+rVV10 by independent particles, moved to HSE06's gap, without excitons, local fields, phonons or spin–orbit coupling", "program": "dft", "known_error": "We have no test on magnets, and in our tests on 54 other crystals with direct gaps over 1.2 eV, it missed the refractive index measured below the gap by 3% on average."}, "notes": ["In a magnet one shift for all transitions is crude, and those within an ion's own shell, which colour many such crystals, are missing. If p, d or f levels of I form a band edge, spin–orbit coupling mixes them, which can brighten a weak or forbidden transition, though not one that parity forbids, and can shrink the spread between polarisations.", "Spin–orbit coupling, which is left out, narrows the band gap by an estimated 0.18 eV, and may move the onsets by as much.", "The onsets share the error of HSE06's gap. We have no test on such magnets, and in our tests on 44 magnetic insulators of 3d metals HSE06 missed the measured gap by 0.7 eV on average.", "The remaining notes are on the crystal's structure and ground state.", "In our tests on five chlorides and bromides, the gap in r²SCAN with a U was up to 1.5 eV too narrow.", "With spin–orbit coupling a gap in r²SCAN+U+rVV10 is usually too narrow, so it needn't be nearer the real one than the gap without.", "r²SCAN+U+rVV10 can choose the wrong magnetic order, or give one to a crystal that really has none."], "caution": "Some of these results are doubtful; see the notes after them.", "structure": {"cell": {"a": 8.157, "c": 6.883}, "sites": [["Cs", "2c", "1/3", "2/3", 0.25], ["Mn", "2a", 0, 0, 0], ["I", "6h", 0.8341, 0.6682, 0.25]], "relaxed_in": "r²SCAN+U+rVV10 (U = 1.7 eV on Mn)", "starting_structure": "a measured one from the Crystallography Open Database"}, "values": {"refractive_index_at_long_wavelengths": 2.0, "electronic_permittivity": 4.01, "refractive_index_at_589_nm": 2.07, "refractive_index_at_589_nm_by_polarisation": {"across c": 2.07, "along c": 2.08}, "birefringence_at_long_wavelengths": 0.01, "birefringence_at_589_nm": 0.009, "abbe_number": 20, "onset_of_direct_absorption_at_1_per_μm_eV": 4.04, "onset_above_band_gap_eV": 0.17, "onset_of_direct_absorption_at_10_per_μm_eV": 4.31, "direct_absorption_at_589_nm_per_μm": 0, "efficiency_of_an_ideal_solar_cell_0.5_μm_thick_by_direct_absorption_percent": 0.0}, "ground_state": {"method": "r²SCAN+U+rVV10", "program": "dft", "energy_above_hull_meV_per_atom": 0, "magnetic_order": "antiferromagnetic"}, "notes_on_the_results": {"notes": ["Every transition is moved up by 0.57 eV, which makes the least direct gap 3.89 eV, as in HSE06. The band gap in HSE06 is 3.87 eV, and without phonons nothing is absorbed between the two.", "The transition across r²SCAN+U+rVV10's least direct gap is forbidden or nearly so: its Kane energy 2|p|²/m is under 0.01 eV. The first transition at that point whose mean Kane energy is 1 eV or more lies 0.43 eV higher.", "Some polarisation reaches 1 per μm at 4.00 eV, and at 4.21 eV all of them do, a spread of 0.21 eV. By axis, it is first reached at 4.03 eV across c and 4.21 eV along c.", "Up to 11 eV, the mean ε₂, smoothed, has peaks of 2.9 at 5.1 eV, 7.9 at 6.8 eV and 6.6 at 7.8 eV.", "The order of its spins splits polarisations that the given structure makes alike, so the spread of the onsets is unsure, and the birefringence may owe something to that order.", "The remaining notes are on the crystal's structure and ground state.", "The ground state's band edges weren't searched for again with spin–orbit coupling, so its gap with that may be too wide."]}, "run_times": {"this_property": ["HSE06 single point with band energies (20 atoms, 8 k-points, bands at 6 k-points, spin-polarised): 53 s on 32 vCPUs (AMD EPYC).", "r²SCAN+U+rVV10 single point with independent-particle optics, 2 runs (20 atoms, 108 k-points, spin-polarised): 52 s (1 k-point for the optics, 72 empty bands) and 48 min (152 empty bands) on 16 vCPUs (AMD EPYC).", "Together these used 14 vCPU-hours."]}}